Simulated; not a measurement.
{"formula": "Li2AgSb", "space_group": "F-43m", "property": "lattice thermal conductivity", "of": {"temperature_K": 300}, "method": {"name": "harmonic phonons by finite displacements in r²SCAN", "program": "Our DFT code for the forces and phonopy 4.13 for the interpolation, with our own scripts for the force constants and sums", "known_error": "In our tests of r²SCAN, 11 of 136 crystals with a measured structure had an imaginary mode, and in 7 crystals whose lowest mode was at 20i to 73i cm⁻¹, VASP's lay within 9 cm⁻¹ of it."}, "notes": ["The values leave out spin–orbit coupling.", "The remaining notes are on the crystal's structure and ground state.", "With spin–orbit coupling a gap in r²SCAN is usually too narrow, so it needn't be nearer the real one than the gap without."], "caution": "The crystal's structure or ground state is in some doubt; see the notes after the results.", "values": {"conductivity_W_per_m_K": null}, "structure": {"cell": {"a": 6.615}, "sites": [["Li", "4a", 0, 0, 0], ["Li", "4c", 0.25, 0.25, 0.25], ["Ag", "4b", 0.5, 0.5, 0.5], ["Sb", "4d", 0.75, 0.75, 0.75]], "relaxed_in": "r²SCAN", "starting_structure": "a measured one from the Crystallography Open Database"}, "ground_state": {"method": "r²SCAN", "program": "our DFT code", "energy_above_hull_meV_per_atom": 0, "magnetic_order": "none"}, "notes_on_the_results": {"notes": ["No conductivity was calculated, since the Boltzmann equation needs every phonon to be real.", "There are imaginary modes at 1 of the 6 wavevectors that were calculated. The lowest calculated mode is 19i cm⁻¹ at X. It has 55% of its kinetic energy on Ag, 35% on Sb and 10% on Li, and moves the atoms mostly across the wavevector. Li moves furthest. So the crystal would probably distort at 0 K, unless zero-point motion prevents it. Heat can make such a structure stable, which harmonic phonons can't show.", "The remaining notes are on the crystal's structure and ground state.", "Learned potentials relaxed some other structures of this formula and put them higher, and DFT didn't calculate them, so one may still be lower.", "Without spin–orbit coupling, a narrow gap in r²SCAN of a compound of Sb, Te, Hg or Tl can be too wide as well as too narrow."]}, "run_times": {"this_property": ["Our DFT code, r²SCAN single point, 5 runs (4 atoms, 1,024 k-points): 8 to 26 s each on 4 vCPUs (AMD EPYC), summing to 1.8 min.", "Our DFT code, r²SCAN single point, 14 runs: from 9 s (8 atoms, 512 k-points) to 34 s (16 atoms, 256 k-points) on 16 vCPUs (AMD EPYC), summing to 5.1 min.", "Our DFT code, r²SCAN DFPT permittivity and Born charges with their ground state (4 atoms, 8×8×8 k-mesh, further k-points of its own for the field's response): 24 s on 4 vCPUs (AMD EPYC).", "phonopy, phonon spectrum and thermal properties from given force constants (4 atoms): 2 s on 4 vCPUs (AMD EPYC).", "phonopy, phonon density of states from given force constants (4 atoms): 3 s on 4 vCPUs (AMD EPYC).", "Together these used 91 vCPU-minutes."]}}